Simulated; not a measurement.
{"formula": "CaAu4Cd2", "space_group": "I4/mmm", "property": "phonon-limited electrical resistivity", "method": {"name": "Harmonic phonons and their coupling to the electrons by linear response in r²SCAN, without spin–orbit coupling, and then the Boltzmann equation, whose result our own script scales to the converged plasma energy", "program": "dft", "known_error": "In our tests it gave 0.35 to 1.6 times the measured resistivities of 37 compounds, and typically 0.85 times."}, "notes": ["The mesh of phonons stands for a supercell 11 Å wide. The electrons' smearing of 0.4 eV, with which the phonons were calculated, can hide a weak charge-density wave. For the sums over the Fermi surface, the phonons and their coupling were interpolated onto a much denser mesh.", "The resistivity that is given without an axis is the inverse of the conductivity's mean over directions, the mean free path is a mean too, and the plasma energy a root mean square.", "The mean free path isn't scaled to the converged plasma energy, and its convergence with the mesh for the Fermi surface wasn't checked. With an eighth of the points on the mesh for the Fermi surface, the resistivity comes out within 1%, and the wire's differs by under 1%. The full mesh's density of states is within 3% of the converged one. The phonons' own mesh wasn't refined.", "Spin–orbit coupling is left out, which may matter with Au.", "In our tests on 20 superconductors, λ in r²SCAN was typically 1.5 times the value inferred from experiment."], "values": {"resistivity_300K_microohm_cm": 14, "resistivity_by_axis_300K_microohm_cm": {"a": 12, "c": 17}, "resistivity_rise_300K_percent_per_K": 0.34, "resistivity_77K_microohm_cm": 3.0, "resistivity_of_8nm_wire_along_best_of_three_axes_300K_microohm_cm": 30, "current_weighted_mean_free_path_300K_nm": 13, "drude_lifetime_300K_fs": 11, "electronic_thermal_conductivity_by_wiedemann_franz_300K_W_per_m_K": 54, "plasma_energy_eV": 5.6, "plasma_energy_by_axis_eV": {"a": 5.7, "c": 5.4}, "root_mean_square_fermi_speed_1e6_m_per_s": 0.92, "states_of_both_spins_at_fermi_level_per_eV_per_atom": 0.29, "electron_phonon_coupling_lambda": 0.35, "transport_electron_phonon_coupling": 0.36, "phonon_energy_below_which_half_of_the_transport_coupling_lies_meV": 7.1, "phonon_energy_below_which_half_of_the_resistivity_at_77K_lies_meV": 6.6}, "structure": {"cell": {"a": 7.153, "c": 5.556}, "sites": [["Ca", "2a", 0, 0, 0], ["Au", "8h", 0.3032, 0.3032, 0], ["Cd", "4d", 0, 0.5, 0.25]], "relaxed_in": "r²SCAN", "starting_structure": "a calculated one from the Materials Project"}, "ground_state": {"method": "r²SCAN", "program": "dft", "energy_above_hull_meV_per_atom": 0, "magnetic_order": "none"}, "notes_on_the_results": {"notes": ["In μΩ cm, the resistivity is 1207 times the transport coupling, λ_tr, over the square of the plasma energy in eV, times 0.99 for how fully 300 K excites the phonons, and times 1.00 for the rest: the current favours the states that scatter least, and the bands change within kT of the Fermi level. The rise with temperature and the value at 77 K are by Ziman's formula, which at 77 K lay 10 to 80% above the full Boltzmann equation in our tests.", "The wire is a square one along a, the best of three directions at right angles, whose walls scatter every electron diffusely. Wires in other directions may differ: in our two tests on cubic metals, they gave up to 7% more in NiAl, and about twice as much in ReO₃."]}, "run_times": {"this_property": ["r²SCAN single point, 2 runs (7 atoms): 4 s (4×4×4 k-mesh) and 44 s (9×9×9 k-mesh) on 4 vCPUs (AMD EPYC).", "r²SCAN relaxation (7 atoms, 256 k-points, 4 steps): 14 s on 4 vCPUs (Intel Xeon 6975P-C).", "r²SCAN DFPT electron–phonon coupling with its ground state, Boltzmann resistivity and Eliashberg equations (7 atoms, 6×6×6 k-mesh, 2×2×2 q-mesh, 16×16×16 fine k- and q-mesh): 10 min on 60 vCPUs (Intel Xeon).", "Together these used 10 vCPU-hours."]}}